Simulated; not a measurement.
{"formula": "Rb3Ag2SrF9", "space_group": "C2/m", "property": "refractive index and optical absorption", "method": {"name": "r²SCAN by independent particles, moved to HSE06's gap, without excitons, local fields, phonons or spin–orbit coupling", "program": "dft", "known_error": "We have no test on magnets, and in our tests on 54 other crystals with direct gaps over 1.2 eV, it missed the refractive index measured below the gap by 3% on average."}, "notes": ["The onsets share the error of HSE06's gap. We have no test on such magnets, and in our tests on 44 magnetic insulators of 3d metals HSE06 missed the measured gap by 0.7 eV on average.", "The remaining notes are on the crystal's structure and ground state.", "r²SCAN can choose the wrong magnetic order, or give one to a crystal that really has none."], "caution": "Some of these results are doubtful; see the notes after them.", "values": {"refractive_index_at_long_wavelengths": 2.72, "electronic_permittivity": 7.56, "refractive_index_at_589_nm": 0.78, "refractive_index_at_589_nm_by_polarisation": {"at 29° from a": 0.1, "along b": 0.13, "at 30° from c": 2.15}, "birefringence_at_long_wavelengths": 0.807, "birefringence_at_589_nm": 2.053, "abbe_number": null, "onset_of_direct_absorption_at_1_per_μm_eV": 0.8, "onset_above_band_gap_eV": 0.0, "onset_of_direct_absorption_at_10_per_μm_eV": 0.99, "direct_absorption_at_589_nm_per_μm": null, "efficiency_of_an_ideal_solar_cell_0.5_μm_thick_by_direct_absorption_percent": 23.3}, "structure": {"cell": {"a": 10.848, "b": 6.326, "c": 7.861, "beta": 90.87}, "sites": [["Rb", "2a", 0, 0, 0], ["Rb", "4i", 0.3349, 0, 0.3115], ["Ag", "4i", 0.3325, 0, 0.8445], ["Sr", "2c", 0, 0, 0.5], ["F", "2b", 0, 0.5, 0], ["F", "4e", 0.25, 0.25, 0], ["F", "4i", 0.1644, 0, 0.6967], ["F", "8j", 0.0902, 0.2554, 0.3246]], "relaxed_in": "r²SCAN", "starting_structure": "a calculated one from the Alexandria database"}, "ground_state": {"method": "r²SCAN", "program": "dft", "energy_above_hull_meV_per_atom": 54, "magnetic_order": "antiferromagnetic"}, "notes_on_the_results": {"notes": ["Every transition is moved up by 0.47 eV, which makes the least direct gap 0.80 eV, as in HSE06. That is also its band gap.", "The transition across r²SCAN's least direct gap is weak: its Kane energy 2|p|²/m is 0.09 eV, as a mean over polarisations. No transition at that point up to 3.0 eV higher has a mean Kane energy of 1 eV.", "Some polarisation reaches 1 per μm at 0.80 eV, and at 0.94 eV all of them do, a spread of 0.15 eV. The first polarisation lies at 20° from a and the last at 31° from c, 80° apart.", "Up to 8 eV, the mean ε₂, smoothed by 0.1 eV, has peaks of 15 at 1.1 eV, 0.22 at 4.0 eV and 0.82 at 4.8 eV.", "Light of 589 nm lies above the direct gap, so the index there is the real part of a complex one, which we haven't tested and which can change fast with the wavelength. The mean index doesn't rise from 656 nm to 486, where it is 0.66 and 0.14, so it has no Abbe number.", "The mean indices, the absorption, its onsets and the efficiency are from n and k averaged over the three principal polarisations, whose permittivities are the eigenvalues of the complex tensor. The electronic permittivity is the mean of those eigenvalues in the static limit, and so needn't be the mean index squared. At 589 nm the three polarisations have indices of 0.05, 0.13 and 2.15, and coefficients 4πk/λ of 31, 23 and 38 per μm. The principal polarisations aren't all linear here, so their indices differ from those of linear ones, which give the birefringence. The onsets that are given for single polarisations are for linear ones, which needn't be these. Where the polarisations differ much, a real film or powder can be far from their mean, depending on its grains' size and orientation. For the first polarisation, ε₁ is negative, and a flat face would reflect 93% of the light, so the coefficient says how fast light dies away inside the crystal, and not how much of a beam is absorbed. For the second polarisation, ε₁ is negative, and a flat face would reflect 79% of the light, so the coefficient says how fast light dies away inside the crystal, and not how much of a beam is absorbed. No mean absorption is given at that wavelength, since at least one polarisation both absorbs and has a negative ε₁, with a reflectance of over 90%, so its coefficient is no fair measure of its absorption. Strong transitions at lower photon energies push at least one polarisation's ε₁ near or below zero there. Local fields and those transitions' lifetimes would move and weaken that resonance, so the values at this wavelength are only rough.", "Sunlight (AM1.5G) offers 54.7 mA/cm² above the band gap of 0.80 eV, of which a film 500 nm thick on a mirror, with no reflection at its front, absorbs 49.6. With only the radiative loss of a perfect absorber with that gap, a film's efficiency would be 23.3%. That is as uncertain as the absorption near the edge.", "At photon energies where a polarisation has a negative ε₁ and an ε₂ under 0.05, it reflects light and hardly absorbs it, so its k counts as zero in the absorption, the onsets and the efficiency.", "The shift exceeds the gap that it corrects, so the strength of the absorption near the edge is uncertain. Where that absorption is strong, the index is uncertain too, even at long wavelengths. In a magnet one shift for all transitions is crude, and those within an ion's own shell, which colour many such crystals, are missing.", "The remaining notes are on the crystal's structure and ground state.", "The crystal's relaxation began in space group P-3m1 with 15 atoms in the primitive cell, and didn't keep that symmetry.", "Without a U, the gap in r²SCAN of a compound with moments on an open d shell can be several times too narrow."]}, "run_times": {"this_property": ["HSE06 single point with band energies (30 atoms, 18 k-points, bands at 9 k-points, spin-polarised): 2.1 min on 16 vCPUs (Intel Xeon).", "HSE06 single point with band energies (30 atoms, 18 k-points, bands at 9 k-points, spin-polarised): 1.9 min on 32 vCPUs (Intel Xeon).", "PBEsol+U single point, 2 runs (30 atoms, 8 k-points, spin-polarised): 9 to 11 s each on 4 vCPUs (AMD EPYC).", "PBEsol+U search for the lowest filling of the orbitals (30 atoms, 8 k-points, spin-polarised, light settings): 3.0 min on 4 vCPUs (AMD EPYC).", "r²SCAN single point with independent-particle optics (30 atoms, 256 k-points, 255 bands, k·p interpolation between the k-points, spin-polarised): 7.1 min on 16 vCPUs (Intel Xeon).", "r²SCAN single point with independent-particle optics (30 atoms, 256 k-points, 1 k-point for the optics, 46 empty bands, spin-polarised): 2.1 min on 16 vCPUs (Intel Xeon).", "Together these used 4.2 vCPU-hours."]}}